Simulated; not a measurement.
{"formula": "Tb2Au2Sn", "space_group": "P4/mbm", "property": "electric field gradients and quadrupole couplings", "method": {"name": "r²SCAN", "program": "our DFT code", "known_error": "These runs use's own PAW data, which differ from the ground state's."}, "notes": ["The gradients are for atoms at rest. Vzz is the tensor's principal value of largest size. A coupling is the size of eQVzz/h, for the isotope's tabulated quadrupole moment Q (Stone, IAEA, INDC(NDS)-0833, 2021).", "Spin–orbit coupling is left out, which can move the gradients at and beside Au and Sn. In our tests it moved some heavy elements' by next to nothing, and Bi's in Bi₂Se₃ by over half.", "In our tests on five metals of lanthanides with 4f in the core, each relaxed in both codes, our DFT code's and VASP's gradients at atoms other than the lanthanide and Pt differed by up to a quarter, and small ones and their asymmetries by more.", "Any hyperfine field from the 4f moments of Tb is left out.", "The remaining notes are on the crystal's structure and ground state.", "Tb is calculated as trivalent, with its 4f electrons held in the core, so their moment and levels are left out. Its PAW file is pslibrary's, regenerated with an added f projector that was set by agreement with VASP.", "The ground state's values with spin–orbit coupling are our DFT code's without it, plus the changes that VASP finds in r²SCAN, since our DFT code can't add it with our PAW files that hold 4f electrons in the core."], "caution": "Some of these results are doubtful; see the notes after them.", "structure": {"cell": {"a": 7.87, "c": 3.787}, "sites": [["Tb", "4g", 0.1706, 0.6706, 0], ["Au", "4h", 0.3727, 0.8727, 0.5], ["Sn", "2b", 0, 0, 0.5]], "relaxed_in": "r²SCAN", "starting_structure": "a calculated one from the Materials Project"}, "values": {"sites": {"Tb": {"Vzz_1e21_V_per_m2": null}, "Au": {"Vzz_1e21_V_per_m2": -12.9, "asymmetry": 0.68, "Vzz_axis": "at right angles to c (towards a neighbouring Au)", "isotope": "197Au", "quadrupole_coupling_size_MHz": 171, "highest_NQR_line_MHz": 91.7}, "Sn": {"Vzz_1e21_V_per_m2": 3.1, "asymmetry": 0.0}}}, "ground_state": {"method": "r²SCAN", "program": "our DFT code", "energy_above_hull_meV_per_atom": 41, "magnetic_order_without_4f_moments": "none"}, "notes_on_the_results": {"notes": ["In 10²¹ V/m², Vzz comes out as −11.6 (asymmetry 0.88) at Tb. That isn't given as a value, since the 4f electrons are frozen as a round shell, which leaves out their own gradient.", "By Löwdin's projections in our DFT code, Au's d orbitals hold 9.57 electrons, and dxy + dx²−y² − (dxz + dyz)/2 − dz² is +0.02, with z along the axis of Vzz. These counts move charge from anions to cations, so they compare only between sites with like neighbours, and to about 0.03 electron. A positive imbalance makes Vzz more positive, but uneven p orbitals, which aren't counted, often outweigh it.", "The gradient at Au is less sure than the known error says. Those of linear gold(I) were 11 to 38% too small, and those of square-planar gold(III) up to 1.9 mm/s off, most of all where the measured one is near zero.", "At Sn, a coarser mesh of k-points may change the gradient by up to a quarter, or by 0.04 × 10²¹ V/m² where it is small.", "Where the asymmetry is near 1, Vzz's sign and axis say little."]}, "run_times": {"this_property": ["Our DFT code, r²SCAN single point with electric field gradients (10 atoms, 1,782 k-points): 4.8 min on 4 vCPUs (Intel Xeon).", "Our DFT code, r²SCAN single point with electric field gradients on a coarser k-mesh as a check (10 atoms, 792 k-points): 49 s on 4 vCPUs (Intel Xeon).", "Our DFT code, r²SCAN single point (10 atoms, 400 k-points): 33 s on 4 vCPUs (AMD EPYC).", "Together these used 25 vCPU-minutes."]}}